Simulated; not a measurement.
{"formula": "NaBaP3O9", "space_group": "P2_12_12_1", "property": "the gap in a hybrid whose exact exchange follows the crystal's screening at every distance", "method": {"name": "a range-separated dielectric-dependent hybrid, starting from the crystal as relaxed in r²SCAN", "program": "dft", "run_in": "DD-RSH-CAM with spin–orbit coupling", "in_general": "DD-RSH-CAM (Chen et al., 2018, Phys. Rev. Materials 2, 073803) has full exact exchange at short range, and at long range a share 1/ε∞, by r²SCAN. Elements beyond Ni bring spin–orbit coupling, except beside some lanthanides. Zero-point motion is omitted. On 37 semiconductors without O or Cu, at measured cells, its mean error was 0.16 eV, and plain HSE06's 0.22. Many oxides' gaps are 0.5 to 1 eV too wide. The DFT code gives the permittivity, the screening and the levels. Our own scripts fit the range, and find the band edges, taking levels between the k-mesh's points from a like hybrid of shorter range.", "caveats": ["DD-RSH-CAM tends to overestimate gaps over 10 eV. In our tests four that it put at 13.7 to 23.7 eV were 0.6 to 2.1 eV too wide, with zero-point motion allowed for."]}, "notes": ["The DFT code calculated the crystal as relaxed in r²SCAN, with no atom moved, and made its orbitals self-consistent in the dielectric-dependent hybrid DD-RSH-CAM. Here its share of exact exchange falls from 100% at short range to 40.7% at long range, and the rest is PBE's. The share is half way down when two electrons are 0.35 Å apart.", "DD-RSH-CAM tends to overestimate gaps over 10 eV. In our tests four that it put at 13.7 to 23.7 eV were 0.6 to 2.1 eV too wide, with zero-point motion allowed for."], "structure": {"cell": {"a": 5.773, "b": 11.09, "c": 12.32}, "sites": [["Na", "4a", 0.102, 0.0245, 0.3647], ["Ba", "4a", 0.0965, 0.3925, 0.4176], ["P", "4a", 0.09, 0.2996, 0.6854], ["P", "4a", 0.1022, 0.6512, 0.6438], ["P", "4a", 0.115, 0.9121, 0.6292], ["O", "4a", 0.0106, 0.0611, 0.9275], ["O", "4a", 0.0218, 0.999, 0.5481], ["O", "4a", 0.0846, 0.1805, 0.7593], ["O", "4a", 0.0816, 0.4028, 0.7766], ["O", "4a", 0.1062, 0.7785, 0.58], ["O", "4a", 0.1224, 0.8038, 0.8846], ["O", "4a", 0.1576, 0.062, 0.1807], ["O", "4a", 0.169, 0.3741, 0.1943], ["O", "4a", 0.1845, 0.6931, 0.1271]], "relaxed_in": "r²SCAN", "starting_structure": "a measured one from the Crystallography Open Database"}, "values": {"band_gap_by_DD-RSH-CAM_in_eV": 10.43, "excess_of_the_least_direct_gap_over_the_band_gap_by_DD-RSH-CAM_in_eV": 0, "electronic_permittivity_by_r²SCAN": 2.46, "inverse_range_of_the_screening_in_Å⁻¹": 1.37}, "notes_on_the_results": {"notes": ["The share at long range is the inverse of the electronic permittivity, which by perturbation theory in r²SCAN is 2.46, the mean of the principal values 2.41, 2.47 and 2.49.", "The inverse range, μ = 1.37 Å⁻¹, is fitted to the screening, as calculated at 1778 wavevectors in the random-phase approximation on r²SCAN's bands.", "Band gap in DD-RSH-CAM, with spin–orbit coupling: 10.43 eV, direct, at Γ. Without the coupling the band gap is the same. The change that the coupling makes was found on a coarser k-mesh."]}, "run_times": {"this_calculation": ["r²SCAN DFPT permittivity and Born charges with their ground state (56 atoms, 12 k-points, further k-points of its own for the field's response): 87 s on 16 vCPUs (Intel Xeon).", "RPA@r²SCAN dielectric matrix at one q-point with its ground state (56 atoms, 2 k-points, 3,290 empty bands, 100 eV screening cutoff): 4.0 min on 16 vCPUs (AMD EPYC).", "DD-RSH-CAM single point (56 atoms, 8 k-points): 3.7 min on 32 vCPUs (Intel Xeon).", "DD-RSH-CAM single point (56 atoms, 4 k-points): 2.7 min on 16 vCPUs (AMD EPYC).", "DD-RSH-CAM's screened stand-in single point with band energies (56 atoms, 8 k-points, bands at 5 k-points): 6.1 min on 32 vCPUs (Intel Xeon).", "DD-RSH-CAM's screened stand-in single point with band energies (56 atoms, 4 k-points, bands at 7 k-points): 9.6 min on 16 vCPUs (Intel Xeon).", "r²SCAN+SOC single point with band energies (56 atoms, 8 k-points, with a search for the band edges over many further k-points): 80 s on 16 vCPUs (AMD EPYC).", "DD-RSH-CAM+SOC single point (56 atoms, 4 k-points): 11 min on 32 vCPUs (AMD EPYC).", "DD-RSH-CAM's screened stand-in+SOC single point with band energies (56 atoms, 4 k-points, bands at 2 k-points): 57 min on 16 vCPUs (AMD EPYC).", "Together these used 31 vCPU-hours."]}}